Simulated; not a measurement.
{"property": "core-level binding energies and their shifts (XPS)", "surface": "bare Ru(0001)", "species": "CoCp(CO)2 (dicarbonyl(cyclopentadienyl)cobalt), adsorbed whole. 2 of its C are each bonded to 3 Ru of the surface; its Co is bonded to 2 Ru of the surface; 2 of its O are each bonded to 1 Ru of the surface.", "structure_from": "r²SCAN+rVV10 in our DFT code relaxed it, after a search with a learned potential. It's the lowest structure found in which the adsorbate stays whole, but the search also met a lower product of a reaction. In that functional it lies at -3.85 eV from the clean slab and the free adsorbate.", "series": ["Core levels after adsorption of compounds of Co on bare Ru(0001), changing the ligands", "Core levels after adsorption of CoCp(CO)2 on the close-packed faces of bare metals, changing the metal", "Core levels after adsorption of CoCp(CO)2 on the metals, nitrides and oxides that meet in selective deposition, changing the surface", "Core levels after adsorption of CoCp(CO)2 on Ru(0001), changing how the surface is ended"], "slab": "The slab was cut from the bulk crystal, with 4 atomic layers. The lowest 2 are held at the bulk's places. Here its cell has 64 Ru, Co, 7 C, 5 H and 2 O in all, on 1.01 nm², which makes 0.99 of the added species per nm².", "definition": "A binding energy is the energy that takes one electron out of that atom's core shell, with the other electrons relaxed and the nuclei held, as in the main line of an X-ray photoelectron spectrum (XPS). It counts from the Fermi level. For a shift from a gas, the clean face's work function is added. A shift is this line less the other, so that a positive one is a higher binding energy. Its initial-state part is the change in the depth of the shell's Kohn–Sham level without a hole, and its final-state part is the rest, which is negative where the hole is better screened. Satellites, multiplets and vibrations are left out.", "method": "Plane-wave PAW DFT in VASP 6.6.1, in r²SCAN, RPBE and PBEsol, all on that one structure, with a cutoff of 450 eV, real-space projectors, Gaussian smearing of 0.15 eV, a shifted 3×3 mesh, and the Coulomb kernel cut off across the vacuum. The PAW files are Ru, Co, C, H and O. Each energy is the difference of two self-consistent total energies, with and without the hole (ΔSCF). The hole is spherical and has no spin, and the rest of the core is frozen. The runs have no spin. The electron goes to the Fermi level. Our own classical correction, for a charge and its mirror image with the calculated dipole, takes out the repulsion of the hole's periodic images. Charges are Bader's, from critic2, and count the hole's own. They're only a rough guide to a shift, since a hole makes its atom's basin swell, and the border between two atoms of one element moves easily. So a species' gain of Bader electrons overstates what the hole draws from the slab, most of all where its atom is bonded to the surface. A bond here is a distance within about 0.4 Å of the sum of two covalent radii.", "scale": "The calculation gives only differences, so each functional is made to match one measured line of each element, which no shift depends on: Co 2p3/2 at 778.06 eV from the Fermi level in CoTe₂ (as given by Shelke et al., 2025); O 1s at 539.9 eV in H2O gas (as given by Ozaki et al., 2016); C 1s at 290.84 eV in CH4 gas (as given by Wang and Chong, 2025); Ru 3d5/2 at 280 eV from the Fermi level in ruthenium (as given by the X-Ray Data Booklet).", "known_errors": "Our lab check was on faces of metals, clean and with atoms or small molecules. r²SCAN missed 19 measured shifts of the substrate's own top atoms by 0.07 eV on average, or 20% of their mean size (RPBE by 0.06 eV and PBEsol by 0.06 eV), and by 0.1 at most, and had the right sign in 15 of the 15 of 0.2 eV or more. It missed 34 binding energies by 0.20 eV on average, or 0.05% (RPBE by 0.26 eV and PBEsol by 0.27 eV), and by 0.7 at most. In a change of those from one species or surface to another it missed by 0.29 eV, or 23% of the changes' mean size. That met our own marks. It had no case like this one, with such a species on this sort of substrate, so these values' errors may be larger. A transition metal's own line in a compound is less sure: r²SCAN missed 6 measured shifts of Ti, Cr, Fe and Co between gases by 0.45 eV on average, or 18% (HSE06 by 0.30 eV). The scale of Co is set in a metallic crystal, and carries over to other materials less well. On such scales r²SCAN's binding energies of gases were off from measurements by -0.1 to +0.1 eV for Sn, -1.2 to -0.3 eV for Ti, -1.1 to -0.3 eV for Cr, +0.3 to +0.4 eV for Fe and +0.2 to +0.9 eV for Co (at most 0.3%), and no other element was tested. A distance between such a line and another element's has that error too, and shifts between like compounds should be surer. On the molecules by which we chose the PAW files, r²SCAN's shifts differed on average from those of all-electron PySCF, whose whole core relaxes, by 0.04 eV for Co (5%; 2 molecules; 0.17 eV in the final-state part alone), 0.03 eV for O (2%; 8 molecules; 0.05 eV in the final-state part alone), 0.05 eV for C (1%; 10 molecules; 0.03 eV in the final-state part alone) and 0.34 eV for Ru (5%; 3 molecules; 0.07 eV in the final-state part alone). In tests on Al, Cu or Ru, a line moved by 0.02 eV on average and 0.07 at most with the holes twice as far apart, at the same coverage (6 holes, in PBEsol); by 0.01 eV on average and 0.02 at most with a finer k-mesh (6 holes, in PBEsol); by 0.04 eV on average and 0.14 at most with a cutoff of 600 eV and exact projectors (6 holes, in r²SCAN). At the top of a tall species the holes' distance moved one by 0.11 eV. No thicker slab of a metal was tested. No shift of a surface species from a free molecule was checked against measurements, and such a one also has the error of the face's vacuum level. The lines are for this coverage, and include the field of the species in the other cells. In three PBEsol tests outside metals, a quarter of the coverage moved a line by 0.14 to 0.37 eV, or 14 to 27% of the species' change to the vacuum level. A line also depends on its structure: bonds 0.02 Å shorter moved one molecule's Hf 4f by 0.22 eV.", "substrate": {"about": "Its own lines are of a hole in a supercell of 96 atoms of the bulk crystal, at the slab's calculated lattice. The scales' crystals have lattices of their own, so even a pure metal's line can differ a little from the one that sets its scale.", "binding_energy_eV": {"Ru 3d5/2": {"r²SCAN": 279.99, "RPBE": 280.0, "PBEsol": 279.99}}, "clean_face's_work_function_eV": {"r²SCAN": 5.05, "RPBE": 4.87, "PBEsol": 5.17}, "work_function_with_the_species_in_r²SCAN_eV": 4.25}, "lines": [{"line": "Co 2p3/2", "atom": "Co1", "which_is": "Co in CoCp(CO)2, bonded to 7 C, and to 2 Ru of the surface", "atoms_like_it_with_itself": 1, "bond_lengths_ang": {"C": "1.89 to 2.09", "surface Ru": [2.62, 2.62]}, "height_over_the_clean_face's_outermost_heavy_atom_ang": 2.2, "binding_energy_eV": {"r²SCAN": 779.07, "RPBE": 779.09, "PBEsol": 779.11}, "shifts": [{"from": "free CoCp(CO)2's Co bonded to 7 C", "eV": {"r²SCAN": -2.36, "RPBE": -2.38, "PBEsol": -2.14}, "initial-state_part_in_r²SCAN_eV": 0.9, "final-state_part_in_r²SCAN_eV": -3.26}], "in_r²SCAN": {"bader_charge_without_and_with_the_hole_e": [0.57, 0.43], "species'_gain_of_bader_electrons_with_the_hole": 1.02, "correction_for_the_hole's_images_already_included_eV": 0.0}}, {"line": "O 1s", "atom": "O2", "which_is": "O in CoCp(CO)2, bonded to C, and to Ru of the surface", "atoms_like_it_with_itself": 2, "bond_lengths_ang": {"C": [1.25], "surface Ru": [2.16]}, "height_over_the_clean_face's_outermost_heavy_atom_ang": 2.1, "binding_energy_eV": {"r²SCAN": 530.73, "RPBE": 530.75, "PBEsol": 530.89}, "shifts": [{"from": "free CoCp(CO)2's O bonded to C", "eV": {"r²SCAN": -3.24, "RPBE": -3.25, "PBEsol": -3.02}, "initial-state_part_in_r²SCAN_eV": 0.01, "final-state_part_in_r²SCAN_eV": -3.25}], "in_r²SCAN": {"bader_charge_without_and_with_the_hole_e": [-1.12, -0.75], "species'_gain_of_bader_electrons_with_the_hole": 0.85, "correction_for_the_hole's_images_already_included_eV": 0.0}}, {"line": "C 1s", "atom": "C3", "which_is": "C in CoCp(CO)2, bonded to O and Co, and to 3 Ru of the surface", "atoms_like_it_with_itself": 2, "bond_lengths_ang": {"O": [1.25], "Co": [1.89], "surface Ru": [2.12, 2.14, 2.17]}, "height_over_the_clean_face's_outermost_heavy_atom_ang": 1.5, "binding_energy_eV": {"r²SCAN": 285.26, "RPBE": 285.28, "PBEsol": 285.48}, "shifts": [{"from": "free CoCp(CO)2's C bonded to O and Co", "eV": {"r²SCAN": -2.52, "RPBE": -2.4, "PBEsol": -2.21}, "initial-state_part_in_r²SCAN_eV": 0.81, "final-state_part_in_r²SCAN_eV": -3.33}], "in_r²SCAN": {"bader_charge_without_and_with_the_hole_e": [0.41, -0.29], "species'_gain_of_bader_electrons_with_the_hole": 1.1, "correction_for_the_hole's_images_already_included_eV": 0.0}}, {"line": "C 1s", "atom": "C4", "which_is": "C in CoCp(CO)2, bonded to H, 2 C and Co", "atoms_like_it_with_itself": 5, "bond_lengths_ang": {"H": [1.08], "C": [1.42, 1.43], "Co": [2.07]}, "height_over_the_clean_face's_outermost_heavy_atom_ang": 3.6, "binding_energy_eV": {"r²SCAN": 284.44, "RPBE": 284.43, "PBEsol": 284.49}, "shifts": [{"from": "free CoCp(CO)2's C bonded to H, 2 C and Co", "eV": {"r²SCAN": -1.42, "RPBE": -1.51, "PBEsol": -1.35}, "initial-state_part_in_r²SCAN_eV": 0.96, "final-state_part_in_r²SCAN_eV": -2.38}], "in_r²SCAN": {"bader_charge_without_and_with_the_hole_e": [-0.18, -1.24], "species'_gain_of_bader_electrons_with_the_hole": 0.78, "range_of_the_like_atoms'_initial-state_shifts_from_this_one_eV": [-0.07, 0.03], "correction_for_the_hole's_images_already_included_eV": -0.02}}, {"line": "Ru 3d5/2", "atom": "Ru5", "which_is": "surface Ru bonded to 9 Ru, and to O and C of the species", "atoms_like_it_with_itself": 2, "bond_lengths_ang": {"Ru": "2.56 to 2.79", "species O": [2.16], "species C": [2.17]}, "height_over_the_clean_face's_outermost_heavy_atom_ang": 0.0, "binding_energy_eV": {"r²SCAN": 279.91, "RPBE": 279.91, "PBEsol": 279.92}, "shifts": [{"from": "the substrate's own line", "eV": {"r²SCAN": -0.09, "RPBE": -0.09, "PBEsol": -0.08}, "initial-state_part_in_r²SCAN_eV": -0.07, "final-state_part_in_r²SCAN_eV": -0.02}], "in_r²SCAN": {"bader_charge_without_and_with_the_hole_e": [0.19, -0.12], "correction_for_the_hole's_images_already_included_eV": 0.0}}, {"line": "Ru 3d5/2", "atom": "Ru6", "which_is": "surface Ru bonded to 9 Ru, and to C and Co of the species", "atoms_like_it_with_itself": 2, "bond_lengths_ang": {"Ru": "2.61 to 2.79", "species C": [2.11], "species Co": [2.62]}, "height_over_the_clean_face's_outermost_heavy_atom_ang": 0.1, "binding_energy_eV": {"r²SCAN": 279.71, "RPBE": 279.72, "PBEsol": 279.73}, "shifts": [{"from": "the substrate's own line", "eV": {"r²SCAN": -0.28, "RPBE": -0.27, "PBEsol": -0.26}, "initial-state_part_in_r²SCAN_eV": -0.26, "final-state_part_in_r²SCAN_eV": -0.02}], "in_r²SCAN": {"bader_charge_without_and_with_the_hole_e": [0.05, -0.25], "correction_for_the_hole's_images_already_included_eV": 0.0}}, {"line": "Ru 3d5/2", "atom": "Ru7", "which_is": "surface Ru bonded to 9 Ru, and to 2 C of the species", "atoms_like_it_with_itself": 1, "bond_lengths_ang": {"Ru": "2.70 to 2.78", "species C": [2.14, 2.14]}, "height_over_the_clean_face's_outermost_heavy_atom_ang": 0.2, "binding_energy_eV": {"r²SCAN": 279.73, "RPBE": 279.75, "PBEsol": 279.75}, "shifts": [{"from": "the substrate's own line", "eV": {"r²SCAN": -0.26, "RPBE": -0.25, "PBEsol": -0.24}, "initial-state_part_in_r²SCAN_eV": -0.25, "final-state_part_in_r²SCAN_eV": -0.01}], "in_r²SCAN": {"bader_charge_without_and_with_the_hole_e": [0.17, -0.13], "correction_for_the_hole's_images_already_included_eV": 0.0}}], "agreement_of_the_functionals": {"shifts_whose_sign_they_agree_on": 6, "shifts_whose_sign_they_disagree_on": 0, "other_shifts_within_0.1_eV_of_zero_in_one_or_more": 1, "their_mean_span": "0.14 eV, or 10% of the shifts' mean size"}, "clean_face's_top_atoms'_binding_energies_in_r²SCAN_eV": ["Ru bonded to 9 Ru, 0.0 Å deep: 279.65", "Ru bonded to 12 Ru, 2.0 Å deep: 280.16"], "structure": {"about": "In Å, with z along the outward normal. The atoms with lines are numbered, and the rest of the species and the slab's nearest atoms follow.", "cell_ang": [[10.788, 0.0, 0.0], [-5.394, 9.343, 0.0], [0.0, 0.0, 21.0]], "atoms": ["Co1 0.00 0.00 0.00", "O2 -2.52 -1.34 -0.10", "C3 -1.58 -0.77 -0.70", "C4 0.31 -1.53 1.36", "Ru5 -0.24 3.32 -2.20", "Ru6 1.16 0.92 -2.16", "Ru7 -1.61 0.93 -2.00", "C 1.56 -0.97 0.98", "C 1.54 0.41 1.33", "C 0.28 0.70 1.94", "C -0.47 -0.50 1.96", "H 2.38 -1.50 0.52", "H 2.32 1.13 1.12", "H -0.05 1.67 2.27", "H -1.49 -0.61 2.31", "H -0.01 -2.55 1.18", "C -0.12 1.76 -0.70", "O -0.09 2.85 -0.10", "Ru -0.21 -1.47 -2.16", "Ru -3.00 -1.45 -2.20", "Ru -1.59 4.03 -4.26", "Ru 1.11 4.04 -4.26", "Ru 2.47 1.70 -4.28", "Ru 1.09 -0.63 -4.27", "Ru -0.24 1.68 -4.27", "Ru 1.11 5.59 -2.23", "Ru 2.44 -1.41 -2.21", "Ru 3.81 0.92 -2.22", "Ru -1.60 5.61 -2.23", "Ru -2.91 1.68 -4.24", "Ru -4.31 0.94 -2.21", "Ru -2.97 3.26 -2.21", "Ru 2.49 3.27 -2.23", "Ru -1.58 -0.63 -4.27", "Ru 3.81 5.55 -2.23"]}, "run_times": ["the ground state of a slab in VASP, in PBEsol and then RPBE and then r²SCAN (79 atoms): 1,410 s on 16 vCPUs (Intel Xeon).", "a core hole of a slab in VASP, in PBEsol and then RPBE and then r²SCAN, 7 runs (79 atoms): 1,518 to 3,510 s each on 16 vCPUs (AMD EPYC, Intel Xeon)."]}